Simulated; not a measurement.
{"formula": "SrBi2Nb2O9", "space_group": "Cmc2_1", "property": "the electronic and static permittivities, Born charges and optical vibrations at Γ", "method": {"name": "the dielectric response, starting from the crystal as relaxed in revPBE", "program": "our DFT code", "run_in": "revPBE", "as_run": ["Our DFT code calculated the response to a field and the vibrations at Γ by perturbation theory in revPBE, for the relaxed crystal."], "by_quantity": ["birefringence: revPBE, of the electrons alone, at long wavelengths; in size", "refractive index: revPBE, of the electrons alone, at long wavelengths"], "in_general": "Perturbation theory gives the electronic permittivity and, except in most magnets, the Born charges. Where it can't take the ground state's functional, another stands in. Harmonic vibrations give the ions' part. Against measurements, r²SCAN's electronic permittivity was typically 5% off (HSE06's 2%), at worst 31% high or 66% low, and the top frequency 3%. Across 120 crystals, r²SCAN's static permittivity was typically 4% off below 20, and 21% above. Our DFT code gives the electrons' response and force constants. A repeat uses VASP. Our own scripts take slopes where runs give only forces or Berry phases, impose symmetry and sum rules, find the modes, and apply Gonze and Lee's formulas."}, "notes": ["Our DFT code calculated the response to a field and the vibrations at Γ by perturbation theory in revPBE, for the relaxed crystal."], "values": {"electronic_permittivity": 5.53, "static_permittivity": 60.5, "refractive_index": 2.351, "birefringence": 0.063, "lowest_optical_vibration_at_Γ_in_cm⁻¹": 36, "highest_vibration_at_Γ_without_the_longitudinal_shift_in_cm⁻¹": 831, "highest_vibration_at_Γ_with_the_longitudinal_shift_in_cm⁻¹": 831}, "structure": {"cell": {"a": 25.594, "b": 5.69, "c": 5.764}, "sites": [["Sr", "4a", 0, 0.2507, 0], ["Bi", "8b", 0.2003, 0.2152, 0.1062], ["Nb", "8b", 0.0812, 0.2513, 0.4987], ["O", "4a", 0, 0.3005, 0.4492], ["O", "8b", 0.0655, 0.0213, 0.7266], ["O", "8b", 0.0835, 0.4822, 0.1937], ["O", "8b", 0.1529, 0.1801, 0.454], ["O", "8b", 0.2501, 0.4749, 0.2989]], "relaxed_in": "revPBE", "starting_structure": "a calculated one from the Materials Project"}, "notes_on_the_results": {"notes": ["Electronic permittivity ε∞, with the ions held: 5.66 along a, 5.56 along b and 5.37 along c, with a mean of 5.53. Well below the gap and above the vibrations, the mean gives a refractive index of 2.351, and the birefringence is 0.063.", "Born charges in e, as means over directions, with their range over an element's sites: Sr +2.55, Bi +4.38, Nb +7.12, O −3.09 to −2.68.", "Static permittivity, with the ions free and the cell held: 113 along a, 37.8 along b and 30.8 along c, with a mean of 60.5. Of the 55.0 that the ions add to the mean, 27.8 comes from the vibration at 47 cm⁻¹ (kinetic energy 45% Bi, 32% O and 13% Nb). The lowest vibration that adds 0.1 or more is at 36 cm⁻¹ (45% Bi, 25% Nb, 16% O and 14% Sr), and adds 3.09. The polar vibrations' mean frequency, weighted by what each adds and taken over inverse squares, is 58 cm⁻¹.", "Optical vibrations at Γ, without the longitudinal shift, run from 36 to 831 cm⁻¹, and number 81. The lowest one's kinetic energy is 45% Bi, 25% Nb, 16% O and 14% Sr, and the highest one's 98% O. With the field that a long polar wave brings, the highest frequency in any direction is 831 cm⁻¹."]}, "run_times": {"this_calculation": ["Our DFT code, revPBE DFPT Γ-point phonons, permittivity and Born charges with their ground state (28 atoms, 48 k-points, further k-points of its own for the field's response): 3.4 min on 16 vCPUs (Intel Xeon)."]}}